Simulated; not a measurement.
{"formula": "V4Rh3Ir", "space_group": "Pmc2_1", "property": "relaxed structure and formation energy", "method": {"name": "r²SCAN", "program": "dft", "known_error": "On magnetic metals in our tests, it missed measured formation enthalpies by 0.08 eV per atom and volumes by 2% on average. Its competing phases and elements may have used any of our builds. Put on one zero, their energies agreed within 0.13 meV per atom in nine of ten, but about one magnetic run in fifty ended in another state."}, "notes": ["A learned potential took the relaxation's first steps, and DFT finished it. No distortion of lower symmetry was looked for, except any that an order of spins or orbitals brings, so the crystal may be unstable against one.", "The values with spin–orbit coupling rest on a further run, with no atom moved and the spins started along c. All the others leave it out.", "The hull is built from a list of measured and predicted phases of these elements, in the same method. Most of those were relaxed by a learned potential and then loosely by DFT, which in a few left the potential's cell as it was.", "In our tests the cohesive energies of 22 transition metals missed by 0.4 eV per atom on average, and a compound carries its elements' errors in proportion.", "The states at the Fermi level are averaged over about 0.1 eV.", "A label such as V1 counts that element's sites, in the structure's order.", "The formation energy is relative to bcc V, fcc Rh and fcc Ir.", "Our list of phases has no other structure of this formula, so none was compared."], "caution": "Some of these results are doubtful; see the notes after them.", "structure": {"cell": {"a": 5.605, "b": 4.422, "c": 8.696}, "sites": [["V", "4c", 0.2502, 0.0723, 0], ["V", "4c", 0.2502, 0.4232, 0.2034], ["Rh", "2a", 0, 0.0803, 0.7443], ["Rh", "2a", 0, 0.4231, 0.4595], ["Rh", "2b", 0.5, 0.4238, 0.4587], ["Ir", "2b", 0.5, 0.0783, 0.7426]], "relaxed_in": "r²SCAN", "before_relaxation": {"source": "a calculated one from the Alexandria database", "space_group": "Pmma", "cell": {"a": 8.72, "b": 5.487, "c": 4.612}, "sites": [["V", "4g", 0, 0.2511, 0], ["V", "4k", 0.25, 0.2518, 0.3628], ["Rh", "2c", 0, 0, 0.5], ["Rh", "2e", 0.25, 0, 0.8725], ["Rh", "2f", 0.25, 0.5, 0.869], ["Ir", "2d", 0, 0.5, 0.5]]}}, "values": {"formation_energy_eV_per_atom": -0.489, "energy_above_hull_meV_per_atom": 5, "cohesive_energy_eV_per_atom": 5.76, "band_gap_eV": 0.0, "states_at_fermi_level_per_eV_per_atom": 0.43, "unenhanced_sommerfeld_coefficient_mJ_per_K2_per_mol_of_atoms": 1.01, "density_g_per_cm3": 10.86, "volume_Å3_per_atom": 13.47, "magnetic_order": "antiferromagnetic", "kind_of_order_is_decided_in_this_method": true, "net_moment_μB_per_formula_unit": 0.0, "formation_energy_with_spin_orbit_eV_per_atom": -0.488, "band_gap_with_spin_orbit_eV": 0.0, "states_at_fermi_level_with_spin_orbit_per_eV_per_atom": 0.43, "dimensions_of_bonding": 3, "is_polar": true, "nearest_neighbours_Å": {"V–V": 2.35, "V–Ir": 2.62, "V–Rh": 2.62}, "neighbours": {"V1": "3 V (1 at 2.35 and 2 at 2.80 Å), 2 Ir at 2.62 and 2.64 Å and 6 Rh (1 at 2.62, 3 at 2.63 and 2 at 2.66 Å)", "V2": "3 V (1 at 2.35, 1 at 2.80 and 1 at 2.81 Å), 6 Rh at 2.62 to 2.66 Å and 2 Ir at 2.63 and 2.64 Å", "Rh1": "8 V (6 at 2.63 and 2 at 2.66 Å), 2 Ir at 2.80 Å and 3 Rh (1 at 2.88, 1 at 2.90 and 1 at 2.91 Å)", "Rh2": "8 V (2 at 2.62, 4 at 2.63 and 2 at 2.66 Å) and 5 Rh at 2.80 to 2.91 Å", "Rh3": "8 V at 2.62 to 2.66 Å, 2 Rh at 2.80 Å and 3 Ir (1 at 2.89, 1 at 2.90 and 1 at 2.91 Å)", "Ir": "8 V (2 at 2.62, 2 at 2.63 and 4 at 2.64 Å) and 5 Rh at 2.80 to 2.91 Å"}, "lowest_mixture_of_other_formulas": [{"formula": "V3Ir", "space_group": "Pm-3n", "share_of_atoms": 0.5, "formation_energy_eV_per_atom": -0.563, "structure_is_from": "the Materials Project"}, {"formula": "VRh3", "space_group": "P6_3/mmc", "share_of_atoms": 0.5, "formation_energy_eV_per_atom": -0.424, "structure_is_from": "the Materials Project"}], "energy_above_that_mixture_meV_per_atom": 5}, "notes_on_the_results": {"notes": ["The crystal's relaxation began in space group Pmma with 16 atoms in the primitive cell, and didn't keep that symmetry.", "The VRh₃ in the mixture lies 9 meV per atom below a measured form, which is in space group Pm-3m (COD 1523066).", "DFT often gives a metal weak moments that the real one lacks, so this one's may not be real.", "Against the structure on which the magnetic orders were first compared, the lowest one's relaxation shifts atoms by up to 0.39 Å."]}, "run_times": {"relaxation_and_ground_state": ["The learned potential PET-OMat, first guess at the structure, which DFT may not use (16 atoms): 8 s on 4 vCPUs (AMD EPYC).", "r²SCAN single point, 2 runs (16 atoms): 10 s (144 k-points, light settings) and 30 s (48 k-points, spin-polarised) on 4 vCPUs (Intel Xeon).", "r²SCAN single point, 66 runs (spin-polarised): from 9 s to 3.5 min (both of those: 16 atoms, 144 k-points, light settings) on 16 vCPUs, summing to 45 min.", "r²SCAN relaxation, 17 runs (spin-polarised): from 33 s (16 atoms, 448 k-points, 3 steps) to 8.7 min (32 atoms, 90 k-points, 11 steps) on 16 vCPUs (Intel Xeon), summing to 40 min.", "r²SCAN single point, 7 runs (spin-polarised, light settings): from 73 s (32 atoms, 72 k-points) to 11 min (16 atoms, 144 k-points) on 16 vCPUs, summing to 38 min.", "r²SCAN single point with band energies (32 atoms, 240 k-points, bands at 120 k-points, spin-polarised): 3.8 min on 16 vCPUs (Intel Xeon).", "r²SCAN single point with density of states (32 atoms, 54 k-points, 432-point k-mesh for the density of states, spin-polarised): 96 s on 16 vCPUs (Intel Xeon).", "r²SCAN+SOC single point with density of states (32 atoms, 54 k-points, 432-point k-mesh for the density of states): 3.9 min on 16 vCPUs (Intel Xeon).", "Together these used 35 vCPU-hours."]}}